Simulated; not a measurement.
{"series": "A free film of polar orthorhombic (Pca2₁) HfO2 with (101) faces, 8 layers of cations thick, at its crystal's own lattice, with 1 × (H2O taken up) on each face of the cell", "what_changes": "what cancels the polarisation's bound charge", "about": "These values are gathered from the members' own records, and the series may have further members that aren't given here. A pair of members is compared in the methods that have both. The methods disagree on it if two put it in opposite orders, each by more than any stated margin, and it's otherwise too close to tell if one is within that margin. Signs are counted likewise. A percentage is null where the mean size is within the margin. Agreement between methods doesn't show that they're right.", "quantities": [{"quantity": "the film's energy over the compound's usual crystal, against free H2O at 0 K, in meV per cation", "methods_and_checks": [{"for": ["nothing"], "about": "Single points, in VASP unless another code is named, on r²SCAN+rVV10 structures that the learned potential PET-MAD searched, at 0 K with static nuclei. One-shot HSE06 is HSE06's energy and levels on r²SCAN+rVV10's orbitals, without self-consistency. r²SCAN+rVV10's adsorption energies of water, with no vibrations, against 10 heats measured on oxides' powders: 39% off on average (our mark is 25%), and 10 are too large in size; the changes between them are 59% off (mark 50%), and 26 of 33 go the right way. This missed our marks. r²SCAN+rVV10's adsorption energies of water and ammonia, with no vibrations, against 6 from thermal desorption off single faces of TiO2 and MgO: 24% off on average (our mark is 25%), and 5 are too large in size; the changes between them are 40% off (mark 50%), and 6 of 6 go the right way. This met our marks. r²SCAN+rVV10's surface energies with water, against 7 measured on powders: 62% off on average (our mark is 25%), and 0 are too large in size; the changes between them are 92% off (mark 50%), and 13 of 17 go the right way. This missed our marks. A search with twice the effort, from another seed, found a lower form, by over 0.02 J/m², in 3 of 34 films with an ending or moved ions that keep their phase. The largest gain was 0.09 J/m², or 8% of their mean surface energy. The records give the forms so found, but a film with no such start may have missed as much."}, {"for": ["1 × (H⁺ taken off on the polarisation's positive face and H⁺ added on its negative one)"], "about": "Single points, in VASP unless another code is named, on r²SCAN+rVV10 structures that the learned potential PET-MAD searched, at 0 K with static nuclei. One-shot HSE06 is HSE06's energy and levels on r²SCAN+rVV10's orbitals, without self-consistency. It hasn't been checked against measurements. A search with twice the effort, from another seed, found a lower form, by over 0.02 J/m², in 3 of 34 films with an ending or moved ions that keep their phase. The largest gain was 0.09 J/m², or 8% of their mean surface energy. The records give the forms so found, but a film with no such start may have missed as much."}], "members": [{"member": "nothing", "note": "A film that we count as having left this phase is 0.08 J/m² lower in r²SCAN+rVV10. Its faces have over 11 μC/cm² of uncancelled charge. The bare film that its change counts from is only metastable, 0.27 J/m² over one that has left the phase, in r²SCAN+rVV10.", "r²SCAN+rVV10": 397.6, "r²SCAN": 350.7, "PBEsol": 329.5, "LDA": 346.5, "one-shot HSE06": 327.1}, {"member": "1 × (H⁺ taken off on the polarisation's positive face and H⁺ added on its negative one)", "note": "The bare film that its change counts from is only metastable, 0.27 J/m² over one that has left the phase, in r²SCAN+rVV10.", "r²SCAN+rVV10": 361.3, "r²SCAN": 325.4, "PBEsol": 304.9, "LDA": 316.8, "one-shot HSE06": 322.3, "HSE06": 321.6}], "agreement": {"margin": 3.0, "all methods": {"on_each_member's_sign": {"agree": 2, "disagree": 0}, "on_each_pair's_order": {"agree": 1, "disagree": 0}}, "r²SCAN against r²SCAN+rVV10": {"on_each_member's_sign": {"agree": 2, "disagree": 0}, "on_each_pair's_order": {"agree": 1, "disagree": 0}, "mean_difference": -41.4, "mean_absolute_difference_as_percent_of_the_mean_size": 10.9, "mean_absolute_difference_in_changes_between_members_as_percent_of_their_mean_size": 30.3}, "PBEsol against r²SCAN+rVV10": {"on_each_member's_sign": {"agree": 2, "disagree": 0}, "on_each_pair's_order": {"agree": 1, "disagree": 0}, "mean_difference": -62.3, "mean_absolute_difference_as_percent_of_the_mean_size": 16.4, "mean_absolute_difference_in_changes_between_members_as_percent_of_their_mean_size": 32.2}, "LDA against r²SCAN+rVV10": {"on_each_member's_sign": {"agree": 2, "disagree": 0}, "on_each_pair's_order": {"agree": 1, "disagree": 0}, "mean_difference": -47.8, "mean_absolute_difference_as_percent_of_the_mean_size": 12.6, "mean_absolute_difference_in_changes_between_members_as_percent_of_their_mean_size": 18.2}, "one-shot HSE06 against r²SCAN+rVV10": {"on_each_member's_sign": {"agree": 2, "disagree": 0}, "on_each_pair's_order": {"agree": 1, "disagree": 0}, "mean_difference": -54.8, "mean_absolute_difference_as_percent_of_the_mean_size": 14.4, "mean_absolute_difference_in_changes_between_members_as_percent_of_their_mean_size": 86.8}}}, {"quantity": "the film's gap, in eV", "methods_and_checks": ["Single points, in VASP unless another code is named, on r²SCAN+rVV10 structures that the learned potential PET-MAD searched, at 0 K with static nuclei. One-shot HSE06 is HSE06's energy and levels on r²SCAN+rVV10's orbitals, without self-consistency. The crystals' ionisation energies in HSE06, one-shot or self-consistent, against 9 from photoemission on oxides and GaN: 7% off on average (our mark is 10%), and 3 are too large in size; the changes between them are 71% off (mark 50%), and 24 of 27 go the right way. This missed our marks. A search with twice the effort, from another seed, found a lower form, by over 0.02 J/m², in 3 of 34 films with an ending or moved ions that keep their phase. The largest gain was 0.09 J/m², or 8% of their mean surface energy. The records give the forms so found, but a film with no such start may have missed as much. With hydrogen on the faces, the levels depend on which of several nearly tied arrangements is lowest. In 33 of our first 94 watered films with several forms, those within 0.1 eV of each other differed by over 0.5 eV in the vacuum's step, and by up to 1.9 eV, or 30% of an ionisation energy. One-shot gaps are wider than self-consistent ones by 10% in TiO2, 32% in CeO2, and within 5% of them in our other compounds that had both."], "members": [{"member": "nothing", "note": "A film that we count as having left this phase is 0.08 J/m² lower in r²SCAN+rVV10. Its faces have over 11 μC/cm² of uncancelled charge. The bare film that its change counts from is only metastable, 0.27 J/m² over one that has left the phase, in r²SCAN+rVV10.", "r²SCAN+rVV10": 3.3, "one-shot HSE06": 4.37}, {"member": "1 × (H⁺ taken off on the polarisation's positive face and H⁺ added on its negative one)", "note": "The bare film that its change counts from is only metastable, 0.27 J/m² over one that has left the phase, in r²SCAN+rVV10.", "r²SCAN+rVV10": 4.65, "one-shot HSE06": 5.8, "HSE06": 5.65}], "agreement": {"margin": 0.05, "all methods": {"on_each_member's_sign": {"agree": 2, "disagree": 0}, "on_each_pair's_order": {"agree": 1, "disagree": 0}}, "one-shot HSE06 against r²SCAN+rVV10": {"on_each_member's_sign": {"agree": 2, "disagree": 0}, "on_each_pair's_order": {"agree": 1, "disagree": 0}, "mean_difference": 1.11, "mean_absolute_difference_as_percent_of_the_mean_size": 27.9, "mean_absolute_difference_in_changes_between_members_as_percent_of_their_mean_size": 5.9}}}, {"quantity": "the vacuum's level beside the polarisation's negative face, over that beside its positive one, in eV", "methods_and_checks": ["Single points, in VASP unless another code is named, on r²SCAN+rVV10 structures that the learned potential PET-MAD searched, at 0 K with static nuclei. One-shot HSE06 is HSE06's energy and levels on r²SCAN+rVV10's orbitals, without self-consistency. It hasn't been checked against measurements. A search with twice the effort, from another seed, found a lower form, by over 0.02 J/m², in 3 of 34 films with an ending or moved ions that keep their phase. The largest gain was 0.09 J/m², or 8% of their mean surface energy. The records give the forms so found, but a film with no such start may have missed as much. With hydrogen on the faces, the levels depend on which of several nearly tied arrangements is lowest. In 33 of our first 94 watered films with several forms, those within 0.1 eV of each other differed by over 0.5 eV in the vacuum's step, and by up to 1.9 eV, or 30% of an ionisation energy."], "members": [{"member": "nothing", "note": "A film that we count as having left this phase is 0.08 J/m² lower in r²SCAN+rVV10. Its faces have over 11 μC/cm² of uncancelled charge. The bare film that its change counts from is only metastable, 0.27 J/m² over one that has left the phase, in r²SCAN+rVV10.", "r²SCAN+rVV10": 2.26, "r²SCAN": 2.27, "PBEsol": 2.05, "LDA": 2.0}, {"member": "1 × (H⁺ taken off on the polarisation's positive face and H⁺ added on its negative one)", "note": "The bare film that its change counts from is only metastable, 0.27 J/m² over one that has left the phase, in r²SCAN+rVV10.", "r²SCAN+rVV10": 0.26, "r²SCAN": 0.27, "PBEsol": 0.22, "LDA": 0.21}], "agreement": {"margin": 0.05, "all methods": {"on_each_member's_sign": {"agree": 2, "disagree": 0}, "on_each_pair's_order": {"agree": 1, "disagree": 0}}, "r²SCAN against r²SCAN+rVV10": {"on_each_member's_sign": {"agree": 2, "disagree": 0}, "on_each_pair's_order": {"agree": 1, "disagree": 0}, "mean_difference": 0.01, "mean_absolute_difference_as_percent_of_the_mean_size": 0.8, "mean_absolute_difference_in_changes_between_members_as_percent_of_their_mean_size": 0.0}, "PBEsol against r²SCAN+rVV10": {"on_each_member's_sign": {"agree": 2, "disagree": 0}, "on_each_pair's_order": {"agree": 1, "disagree": 0}, "mean_difference": -0.125, "mean_absolute_difference_as_percent_of_the_mean_size": 9.9, "mean_absolute_difference_in_changes_between_members_as_percent_of_their_mean_size": 8.5}, "LDA against r²SCAN+rVV10": {"on_each_member's_sign": {"agree": 2, "disagree": 0}, "on_each_pair's_order": {"agree": 1, "disagree": 0}, "mean_difference": -0.155, "mean_absolute_difference_as_percent_of_the_mean_size": 12.3, "mean_absolute_difference_in_changes_between_members_as_percent_of_their_mean_size": 10.5}}}, {"quantity": "the polar shift in the film's middle, as a percentage of the crystal's", "methods_and_checks": ["Single points, in VASP unless another code is named, on r²SCAN+rVV10 structures that the learned potential PET-MAD searched, at 0 K with static nuclei. One-shot HSE06 is HSE06's energy and levels on r²SCAN+rVV10's orbitals, without self-consistency. It hasn't been checked against measurements. A search with twice the effort, from another seed, found a lower form, by over 0.02 J/m², in 3 of 34 films with an ending or moved ions that keep their phase. The largest gain was 0.09 J/m², or 8% of their mean surface energy. The records give the forms so found, but a film with no such start may have missed as much. With hydrogen on the faces, the levels depend on which of several nearly tied arrangements is lowest. In 33 of our first 94 watered films with several forms, those within 0.1 eV of each other differed by over 0.5 eV in the vacuum's step, and by up to 1.9 eV, or 30% of an ionisation energy."], "members": [{"member": "nothing", "note": "A film that we count as having left this phase is 0.08 J/m² lower in r²SCAN+rVV10. Its faces have over 11 μC/cm² of uncancelled charge. The bare film that its change counts from is only metastable, 0.27 J/m² over one that has left the phase, in r²SCAN+rVV10.", "r²SCAN+rVV10": 49.0}, {"member": "1 × (H⁺ taken off on the polarisation's positive face and H⁺ added on its negative one)", "note": "The bare film that its change counts from is only metastable, 0.27 J/m² over one that has left the phase, in r²SCAN+rVV10.", "r²SCAN+rVV10": 111.0}]}]}